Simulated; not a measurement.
{"formula": "Sr3Zn2In2Ge4", "space_group": "P-3m1", "property": "plasma frequency and Fermi velocity", "method": {"name": "r²SCAN", "program": "The DFT code and BoltzTraP2 26.3.1", "known_error": "In our tests on 28 metals, its plasma frequencies missed the measured ones by 13% in the median and were mostly too high, most of all in the magnets Fe and FeSn, at 1.7 and 2.6 times the measured."}, "notes": ["The sums over the Fermi surface are at 300 K, without spin–orbit coupling. The plasma frequency is Drude's, unscreened. All electrons are taken to have one mean free path λ, which isn't calculated. Correlations that make electrons heavier are left out."], "caution": "Some of these results are doubtful; see the notes after them.", "values": {"plasma_frequency_eV": 0.98, "rms_fermi_velocity_1e5_m_per_s": 4.07, "resistivity_times_mean_free_path_1e-16_ohm_m2": 248, "lowest_plasma_frequency_eV": 0.51, "highest_plasma_frequency_eV": 1.14, "resistivity_times_mean_free_path_along_best_axis_1e-16_ohm_m2": 198, "resistivity_times_mean_free_path_along_worst_axis_1e-16_ohm_m2": 505}, "structure": {"cell": {"a": 4.413, "c": 16.585}, "sites": [["Sr", "1a", 0, 0, 0], ["Sr", "2c", 0, 0, 0.2676], ["Zn", "2d", "1/3", "2/3", 0.1349], ["In", "2d", "1/3", "2/3", 0.5628], ["Ge", "2d", "1/3", "2/3", 0.3852], ["Ge", "2d", "1/3", "2/3", 0.8663]], "relaxed_in": "r²SCAN", "starting_structure": "a calculated one from the Alexandria database"}, "ground_state": {"method": "r²SCAN", "program": "dft", "energy_above_hull_meV_per_atom": 3, "magnetic_order": "none"}, "notes_on_the_results": {"notes": ["The plasma frequency is 1.14 eV in the ab plane and 0.51 along c, with a root mean square of 0.98. On their own k-mesh, these sums have 0.056 states per eV and atom at the Fermi level.", "The resistivity times λ is 198 × 10⁻¹⁶ Ω m² in the ab plane and 505 along c, with a harmonic mean of 248.", "These figures aren't quite converged: between the two densest k-meshes that were used, the lowest, the middle and the highest plasma frequency differ by 0.00, 0.07 and 0.07 eV, and their root mean square by 6%.", "A check of the slopes at some points suggests that the interpolation makes the plasma frequency about 3% too low.", "In this method it has few carriers, whose number rests on a slight overlap of the bands, so these figures are only rough."]}, "run_times": {"this_property": ["r²SCAN single point with band energies (11 atoms, 225 k-points, bands at 38 k-points): 24 s on 4 vCPUs (AMD EPYC).", "r²SCAN single point with band energies, 19 runs (11 atoms, 225 k-points): from 12 s (bands at 100 k-points) to 97 s (bands at 2,340 k-points) on 16 vCPUs (AMD EPYC), summing to 16 min.", "BoltzTraP2, band interpolation and Boltzmann transport, 5 runs (11 atoms, 9 bands): from 3 s (38 irreducible k-points) to 15 s (1,554 irreducible k-points) on 4 vCPUs (AMD EPYC), summing to 32 s.", "BoltzTraP2, band interpolation and Boltzmann transport, 2 runs (11 atoms, 9 bands): 2.7 min (4,820 irreducible k-points) and 18 min (14,040 irreducible k-points) on 32 vCPUs (AMD EPYC).", "Together these used 15 vCPU-hours."]}}